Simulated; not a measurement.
{"material": "amorphous SiO₂/largely crystalline HfO₂ with an oxide layer of 75% Sm and 25% Ga", "family": "dipole layers between amorphous silica and largely crystalline hafnia", "design": {"dopant": "Sm", "codopant": "Ga", "share": 25}, "added_cations_1e14_per_cm2": {"Ga": 1.81, "Sm": 5.44}, "method": "Learned potentials made this structure. NEP89 quenched the two films, and PET-MAD relaxed them, and then, with every mass set to 25 u, melted the middle of the stack at 5000 K, held it at 3200 K for 4.5 ps, cooled it to 1400 K in 9 ps and then to 100 K, and relaxed it. r²SCAN in our DFT code at 500 eV (PAW, Γ point, dipole correction) then relaxed it for up to 12 steps, towards 0.12 eV/Å. Atoms tagged 0 stayed where the potentials put them, and those tagged 2 moved as one body. The undoped stacks' and crystalline oxides' values were calculated beforehand in our DFT code, with the same PAW files. A threshold shift is the vacuum step of a blank, which is the same stack with a layer of HfO₂, less this stack's. The learned potential is poor for open 4f shells, so it melted Y in place of Sm, and only the DFT relaxation tells the two apart. There Sm is trivalent, with its 4f electrons held in the core, so their levels are left out of the gap.", "check_against_measurements": "This method missed its check: for six elements, differences between mean shifts were 0.32 V off, where 0.25 was allowed and predicting no change gives 0.44. That supports a large change's direction, and not its size. The other quantities are unchecked. No measured shift was compared for Ga. No measured shift was compared for Sm.", "limits": "There is no silicon channel, gate metal or fixed charge, and the layer was put at the interface by hand. The potentials have no explicit long-range electrostatics. PET-MAD's energies favour large dipoles more than r²SCAN's do, so it probably exaggerates differences between layers. The slab's free faces can set its gap. The melt's height is fixed by an assumed volume for each oxide, which the added thickness mostly repeats.", "note": "This is one small glass. Its step scatters from glass to glass by 0.6 to 1.2 V, depending on the layer, so only the mean of many is a prediction. A state's shares are as our DFT code divides it among the atoms, and another division would give other shares.", "caution": "Some of these results are doubtful; see the notes after them.", "zero_of_the_shifts": "The blank only adds HfO₂ to HfO₂, which should shift nothing, yet its vacuum step lies 0.26 ± 0.05 V from that of the stack with no layer, for an unknown cause. So the zero of these shifts is unsure by about that much, and those from the blank were mostly more negative than the measured ones.", "threshold_shift_of_all_cells_V": {"mean": -0.354, "standard_error": 0.072, "cells": 126, "mean_from_the_stack_with_no_layer": -0.102}, "r2SCAN": {"vacuum_step_hafnia_less_silica_eV": -4.173, "slab_gap_eV": 1.375, "highest_filled_state_shares": {"O": 0.96, "Si": 0.03, "Hf": 0.0, "Sm": 0.01, "Ga": 0.0}, "lowest_empty_state_shares": {"O": 0.43, "Si": 0.0, "Hf": 0.56, "Sm": 0.0, "Ga": 0.0}, "threshold_shift_V": 3.166, "largest_force_left_eV_per_angstrom": 0.114, "dopants": {"Ga": {"effective_coordination_number": 4.35, "oxygen_bond_angstrom": 1.885, "share_of_its_oxygens_on_Si": 0.33, "share_of_its_oxygens_on_Hf": 0.67}, "Sm": {"effective_coordination_number": 4.69, "oxygen_bond_angstrom": 2.276, "share_of_its_oxygens_on_Si": 0.39, "share_of_its_oxygens_on_Hf": 0.64}}, "Si_O_Si_bridges": 40, "oxygens_on_one_Si": 16, "O_O_bonds": 0}, "structure_from_the_learned_potentials": {"cell_angstrom": [10.5, 10.5, 29.0], "elements": "O Si O Si O O O O O O Si O Si O O O O Si O Si O O O Si O O Si O O O O Si Si Si O O Si O Si O O O O O O O Si Si Si O Si O Si Si O Si O O O O Si O Si Si O O O O O O Si O O Hf O O Hf Hf Hf Hf O Hf O O Hf O Hf Hf Hf Hf O Hf O O O Hf O O Hf Hf O O O O O O O O O O O Hf Hf O O O O O Hf O Hf Hf O Hf Hf O O O Hf O O O O O O O Hf O O O O O O O Sm Sm O O O O O Sm O O Sm Ga O O O Sm Ga O Sm O", "tags": "01110011101001001010010001100110000011100011000111010000011110111111101121121222211212222111122112211222212212121121222121121112222112111112121111111111111111111111", "positions_angstrom": [[3.092, 1.121, 7.484], [3.552, 8.897, 14.646], [5.399, 5.958, 9.597], [6.86, 9.211, 11.064], [2.183, 6.984, 5.692], [3.866, 6.94, 7.733], [1.885, 2.319, 9.453], [9.846, 8.425, 9.459], [4.278, 1.753, 10.384], [9.058, 6.115, 8.402], [2.813, 2.263, 10.781], [5.565, 9.463, 7.325], [1.804, 0.98, 8.449], [0.261, 6.111, 10.378], [3.583, 2.873, 5.67], [0.832, 9.074, 6.331], [8.78, 3.778, 10.568], [8.568, 6.41, 6.891], [1.699, 10.274, 9.49], [7.041, 9.083, 7.887], [3.903, 4.361, 7.967], [0.222, 7.887, 12.433], [1.005, 6.893, 8.004], [4.42, 4.039, 6.452], [9.868, 6.897, 6.002], [5.951, 7.908, 11.474], [5.73, 1.624, 11.089], [9.535, 0.22, 5.323], [8.294, 2.97, 7.952], [0.305, 0.002, 12.959], [6.0, 0.04, 11.329], [8.001, 0.454, 5.856], [0.483, 0.132, 6.058], [3.167, 1.306, 5.879], [6.786, 10.088, 5.118], [8.024, 4.979, 6.269], [3.09, 5.276, 11.544], [7.205, 5.671, 11.514], [8.391, 4.635, 11.843], [7.524, 7.674, 7.133], [7.779, 2.079, 5.677], [0.487, 0.898, 7.504], [7.085, 9.01, 9.474], [9.718, 5.455, 12.553], [7.997, 10.326, 7.385], [5.934, 3.531, 6.659], [3.774, 6.914, 6.089], [8.309, 2.524, 9.553], [1.721, 0.675, 13.328], [2.49, 7.709, 14.909], [7.532, 3.424, 6.601], [4.567, 5.757, 12.067], [3.947, 5.738, 8.84], [5.308, 9.598, 5.728], [4.627, 8.132, 5.377], [0.841, 7.464, 6.48], [4.285, 0.281, 5.311], [9.245, 1.298, 9.915], [8.23, 9.306, 11.928], [7.475, 1.499, 15.352], [8.801, 1.174, 16.114], [4.343, 5.45, 5.625], [10.279, 6.957, 9.084], [5.79, 6.343, 11.122], [6.764, 2.252, 10.007], [1.888, 5.864, 12.456], [2.958, 3.693, 11.53], [2.883, 5.822, 10.029], [7.908, 4.691, 15.789], [1.712, 0.873, 5.246], [0.447, 6.409, 11.928], [5.751, 2.374, 12.515], [3.644, 3.085, 21.876], [1.576, 6.601, 16.246], [4.391, 5.401, 18.764], [8.844, 8.332, 23.83], [1.138, 10.12, 19.772], [10.141, 3.08, 23.458], [2.23, 8.333, 22.357], [4.893, 3.081, 23.46], [6.365, 10.081, 22.068], [8.441, 0.182, 19.46], [4.568, 2.635, 18.562], [8.894, 6.58, 21.872], [10.301, 9.381, 17.086], [8.844, 1.334, 23.83], [10.141, 6.58, 23.458], [10.142, 10.08, 23.459], [7.478, 1.331, 22.354], [6.218, 6.805, 15.154], [4.857, 7.753, 19.658], [6.211, 3.003, 19.577], [10.148, 1.081, 19.809], [8.893, 10.08, 21.873], [3.595, 8.334, 23.833], [4.431, 4.191, 16.969], [9.86, 9.025, 19.112], [3.595, 4.837, 23.834], [2.229, 4.834, 22.358], [2.902, 6.628, 19.399], [1.066, 6.686, 18.274], [0.786, 4.831, 23.88], [3.595, 1.334, 23.833], [8.845, 4.832, 23.831], [1.116, 6.583, 22.069], [1.506, 10.119, 17.784], [8.895, 3.081, 21.872], [6.038, 8.33, 23.878], [7.851, 2.441, 18.596], [6.366, 3.08, 22.069], [2.536, 4.746, 16.33], [4.892, 10.08, 23.459], [1.093, 3.232, 15.837], [7.218, 8.87, 20.071], [6.037, 1.33, 23.881], [6.897, 4.824, 20.293], [1.116, 3.081, 22.071], [1.116, 10.083, 22.07], [7.479, 4.831, 22.355], [9.678, 2.547, 16.466], [2.228, 1.332, 22.358], [6.272, 6.273, 18.959], [6.386, 4.412, 17.866], [7.478, 8.331, 22.355], [5.339, 9.612, 20.219], [2.136, 8.4, 20.257], [6.693, 1.042, 20.262], [3.644, 10.082, 21.874], [4.892, 6.58, 23.458], [6.365, 6.58, 22.068], [3.645, 6.584, 21.874], [1.988, 4.976, 20.224], [6.037, 7.445, 17.077], [0.787, 8.331, 23.882], [3.193, 7.38, 17.475], [2.264, 1.185, 20.216], [8.446, 4.152, 17.611], [8.231, 6.205, 18.373], [3.936, 9.712, 16.037], [0.787, 1.33, 23.882], [8.564, 0.148, 17.467], [6.037, 4.83, 23.88], [2.872, 10.061, 13.746], [4.827, 10.14, 18.418], [6.296, 3.054, 14.394], [9.415, 8.922, 13.694], [8.061, 7.006, 14.394], [10.434, 7.858, 15.933], [4.508, 2.524, 15.917], [1.601, 1.833, 14.544], [4.992, 8.133, 14.362], [1.072, 3.032, 19.573], [9.796, 0.031, 15.458], [10.029, 4.355, 18.853], [9.954, 6.401, 19.638], [9.013, 5.321, 14.455], [2.178, 1.349, 11.953], [1.808, 2.51, 17.533], [0.193, 5.068, 15.35], [3.529, 1.092, 17.254], [4.557, 8.571, 17.37], [8.049, 3.986, 13.305], [10.354, 10.126, 10.593], [5.289, 5.071, 15.312]]}, "structure_after_r2SCAN": {"cell_angstrom": [10.5, 10.5, 29.0], "elements": "O Si O Si O O O O O O Si O Si O O O O Si O Si O O O Si O O Si O O O O Si Si Si O O Si O Si O O O O O O O Si Si Si O Si O Si Si O Si O O O O Si O Si Si O O O O O O Si O O Hf O O Hf Hf Hf Hf O Hf O O Hf O Hf Hf Hf Hf O Hf O O O Hf O O Hf Hf O O O O O O O O O O O Hf Hf O O O O O Hf O Hf Hf O Hf Hf O O O Hf O O O O O O O Hf O O O O O O O Sm Sm O O O O O Sm O O Sm Ga O O O Sm Ga O Sm O", "tags": "01110011101001001010010001100110000011100011000111010000011110111111101121121222211212222111122112211222212212121121222121121112222112111112121111111111111111111111", "positions_angstrom": [[3.092, 1.121, 7.484], [3.242, 8.702, 14.565], [5.376, 5.9, 9.634], [6.705, 9.155, 11.014], [2.183, 6.984, 5.692], [3.866, 6.94, 7.733], [1.748, 2.315, 9.469], [9.843, 8.35, 9.508], [4.093, 1.638, 10.324], [9.058, 6.115, 8.402], [2.678, 2.216, 10.783], [5.565, 9.463, 7.325], [1.804, 0.98, 8.449], [0.21, 6.0, 10.368], [3.583, 2.873, 5.67], [0.832, 9.074, 6.331], [8.558, 3.692, 10.593], [8.568, 6.41, 6.891], [1.77, 10.272, 9.488], [7.041, 9.083, 7.887], [3.903, 4.361, 7.967], [0.118, 7.767, 12.448], [1.005, 6.893, 8.004], [4.42, 4.039, 6.452], [9.868, 6.897, 6.002], [5.804, 7.868, 11.474], [5.589, 1.529, 10.913], [9.535, 0.22, 5.323], [8.294, 2.97, 7.952], [0.134, -0.056, 13.018], [5.81, -0.038, 11.236], [8.001, 0.454, 5.856], [0.483, 0.132, 6.058], [3.167, 1.306, 5.879], [6.786, 10.088, 5.118], [8.024, 4.979, 6.269], [3.005, 5.216, 11.53], [7.089, 5.641, 11.621], [8.245, 4.552, 11.869], [7.524, 7.674, 7.133], [7.779, 2.079, 5.677], [0.487, 0.898, 7.504], [7.045, 8.933, 9.465], [9.571, 5.369, 12.56], [7.997, 10.326, 7.385], [5.934, 3.531, 6.659], [3.774, 6.914, 6.089], [8.186, 2.462, 9.506], [1.554, 0.589, 13.336], [2.133, 7.565, 14.874], [7.532, 3.424, 6.601], [4.47, 5.697, 12.11], [3.947, 5.738, 8.84], [5.308, 9.598, 5.728], [4.627, 8.132, 5.377], [0.841, 7.464, 6.48], [4.285, 0.281, 5.311], [9.132, 1.269, 9.91], [8.045, 9.284, 11.897], [6.992, 1.379, 15.362], [8.324, 1.074, 16.116], [4.343, 5.45, 5.625], [10.288, 6.904, 9.083], [5.69, 6.297, 11.162], [6.615, 2.113, 9.814], [1.774, 5.742, 12.449], [2.918, 3.628, 11.538], [2.859, 5.791, 10.026], [7.429, 4.774, 15.801], [1.712, 0.873, 5.246], [0.33, 6.291, 11.922], [5.654, 2.336, 12.306], [2.963, 2.88, 21.928], [1.171, 6.47, 16.21], [3.836, 5.236, 18.752], [8.164, 8.127, 23.882], [0.536, 9.918, 19.802], [9.46, 2.876, 23.511], [1.549, 8.128, 22.41], [4.212, 2.876, 23.512], [5.684, 9.876, 22.12], [7.855, 0.017, 19.443], [4.042, 2.478, 18.523], [8.213, 6.375, 21.925], [9.784, 9.264, 17.069], [8.163, 1.129, 23.882], [9.46, 6.375, 23.51], [9.462, 9.875, 23.511], [6.797, 1.126, 22.407], [5.921, 6.637, 15.197], [4.255, 7.56, 19.774], [5.667, 2.826, 19.549], [9.543, 0.875, 19.895], [8.212, 9.875, 21.925], [2.914, 8.129, 23.886], [3.979, 4.066, 16.897], [9.276, 8.867, 19.081], [2.914, 4.633, 23.887], [1.548, 4.629, 22.411], [2.364, 6.444, 19.4], [0.615, 6.406, 18.222], [0.105, 4.626, 23.933], [2.914, 1.129, 23.885], [8.164, 4.628, 23.883], [0.435, 6.378, 22.122], [0.958, 9.971, 17.837], [8.214, 2.876, 21.924], [5.357, 8.125, 23.931], [7.312, 2.285, 18.586], [5.686, 2.876, 22.122], [2.088, 4.582, 16.272], [4.212, 9.875, 23.512], [0.648, 3.105, 15.78], [6.605, 8.676, 20.098], [5.356, 1.126, 23.933], [6.269, 4.633, 20.344], [0.435, 2.876, 22.123], [0.435, 9.878, 22.122], [6.798, 4.626, 22.407], [9.175, 2.471, 16.437], [1.547, 1.127, 22.411], [5.726, 6.115, 19.006], [5.875, 4.276, 17.884], [6.797, 8.127, 22.408], [4.743, 9.423, 20.226], [1.416, 8.144, 20.308], [6.12, 0.869, 20.298], [2.963, 9.877, 21.927], [4.211, 6.375, 23.511], [5.684, 6.376, 22.12], [2.964, 6.379, 21.927], [1.36, 4.851, 20.293], [5.575, 7.276, 17.13], [0.106, 8.126, 23.935], [2.691, 7.296, 17.512], [1.668, 0.95, 20.294], [7.912, 4.035, 17.592], [7.672, 6.047, 18.454], [3.566, 9.522, 15.968], [0.106, 1.125, 23.935], [8.051, 0.038, 17.453], [5.356, 4.625, 23.933], [2.686, 9.919, 13.652], [4.302, 9.936, 18.419], [5.902, 2.988, 14.271], [9.172, 8.806, 13.647], [7.728, 6.937, 14.39], [10.056, 7.743, 15.957], [4.11, 2.426, 15.854], [1.42, 1.65, 14.656], [4.685, 7.937, 14.366], [0.54, 2.857, 19.55], [9.374, -0.029, 15.487], [9.439, 4.197, 18.866], [9.488, 6.276, 19.71], [8.662, 5.272, 14.455], [2.005, 1.353, 12.005], [1.268, 2.379, 17.479], [-0.227, 4.96, 15.37], [3.018, 0.935, 17.105], [4.104, 8.404, 17.31], [7.884, 3.89, 13.342], [10.359, 10.124, 10.57], [4.839, 4.999, 15.323]]}, "notes_on_the_results": {"known_limit": "Where our DFT code holds a lanthanide's 4f shell in the core, it uses pslibrary's PAW files with an added f projector. That projector was set by agreement with VASP, so a repeat in VASP isn't wholly independent. "}, "run_times": ["melt and quench of 2 cells with the learned potential PET-MAD, 64 runs (164 atoms): 3,313 to 5,301 s each on 4 vCPUs (AMD EPYC, Intel Xeon).", "r²SCAN relaxation in our DFT code, 128 runs (164 atoms): 157 to 1,051 s each on 16 vCPUs (AMD EPYC, Intel Xeon).", "HSE06 single point in our DFT code, 4 runs (164 atoms): 526 to 1,251 s each on 16 vCPUs (AMD EPYC, Intel Xeon)."]}